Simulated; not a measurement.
{"formula": "Co(SO4)2", "space_group": "C2/m", "property": "lattice thermal conductivity", "of": {"temperature_K": 600}, "method": {"name": "the phonons' Boltzmann equation with three-phonon, four-phonon and isotope scattering but none by spins, and wave-like tunnelling between branches, on forces from r²SCAN+U+rVV10", "program": "The DFT code, phono3py 4.13 and FourPhonon 1.3, with our own scripts for the force constants", "known_error": "Our test against measurement left out runs that failed such a check."}, "notes": ["The crystal is taken as perfectly ordered, and any mixing of its elements on one kind of site, as in a solid solution, would usually lower the conductivity, and greatly if their masses differ widely.", "The forces are those of the antiferromagnetic state that was calculated, at 0 K. Heat that the spins carry is left out, and so is their scattering of phonons. That scattering would lower the lattice's part, above all where the spins are disordered. In our test at 300 K, MnF₂, MnO and MnTe, and NiO and Fe₂O₃ with a U, came out at 0.7 to 1.4 times their measured conductivities, but Cr₂O₃ at 3.4 times.", "An element's sites are numbered in the order in which the structure lists them.", "Wavevectors q are in the reciprocal axes of the conventional cell.", "The remaining notes are on the crystal's structure and ground state.", "In our tests on oxides, the gap in r²SCAN with a U missed measured ones by 0.5 eV on average, and was about as often too wide as too narrow.", "r²SCAN+U+rVV10 can choose the wrong magnetic order, or give one to a crystal that really has none."], "caution": "Some of these results are doubtful; see the notes after them.", "values": {"conductivity_W_per_m_K": null}, "structure": {"cell": {"a": 9.057, "b": 6.749, "c": 4.431, "beta": 99.01}, "sites": [["Co", "2a", 0, 0, 0], ["S", "4i", 0.195, 0, 0.6532], ["O", "4i", 0.1683, 0, 0.3095], ["O", "4i", 0.3521, 0, 0.7473], ["O", "8j", 0.1101, 0.1693, 0.7747]], "relaxed_in": "r²SCAN+U+rVV10 (U = 2.3 eV on Co)", "starting_structure": "a calculated one from the Alexandria database"}, "ground_state": {"method": "r²SCAN+U+rVV10", "program": "dft", "energy_above_hull_meV_per_atom": 150, "magnetic_order": "antiferromagnetic"}, "notes_on_the_results": {"notes": ["The conductivity isn't settled, since much of the heat would pass by tunnelling between modes, which this method overestimates in a crystal of weakly bound layers, chains or molecules.", "The solution itself came to 2.28 W/(m K), as a mean over directions. That and the figures below may be far off, and count as no values. The force constants were fitted to the forces in 58 randomly displaced supercells, with Born charges found by perturbation theory with PBEsol+U, on the crystal as relaxed in that, with a U of 3.32 eV on Co.", "By direction, the solution came to 1.03 W/(m K) along a, 0.41 along b and 5.54 along c, and its principal values are 0.41, 0.90 and 5.54. The lowest lies along b. The lowest isn't settled, since much of it is tunnelling between modes, which this method overestimates across weakly bound layers or chains. The middle principal value, 0.90, may be too high, since 59% of it is tunnelling between modes, which this method overestimates across weakly bound chains or molecules.", "The heat capacity is 2.91 MJ/(m³ K). In displacements as large as classical thermal motion's, the cubic forces are 20% of the harmonic ones. The strongest bonds set that figure, which says little of a loosely held atom. Over all the modes, most of which carry little heat, the phonons' widths are on average 6.3% of their frequencies, and would be 2.6% without four-phonon scattering. Four-phonon collisions make 34% of the scattering of those that carry the heat.", "Half of the heat is carried by phonons below 93 cm⁻¹, and nine tenths below 544, in a spectrum that reaches 1332 and whose widest gap runs from 1084 to 1303. Half is carried by free paths of over 3.9 nm, in modes that hold 2.8% of the heat capacity. Half is carried by phonons that are faster than 3.0 km/s, and half by those that live longer than 1.0 ps. These medians follow whichever modes still carry the heat, so more scattering can raise them.", "By frequency, in steps of 100 cm⁻¹ from zero, the shares of the heat are 51, 24, 6, 5, 3, 4 and 4%, with 2% above 700. By branch, counted from the lowest at each wavevector, the first 6 carry 14, 12, 24, 14, 3 and 7%, and the other 27 together 26%.", "These are the 8 modes with the largest shares of the heat on this mesh of 770 wavevectors, each with its number of equivalent wavevectors, its frequency, speed and lifetime, and their joint share: branch 3 at q = (0, 0, 1/11), ×2, 50 cm⁻¹, 7.1 km/s, 7.9 ps, 3.4%; branch 3 at q = (1/5, 0, −1/11), ×2, 50 cm⁻¹, 6.8 km/s, 7.8 ps, 3.0%; branch 3 at q = (1/5, 1/7, −1/11), ×4, 52 cm⁻¹, 6.5 km/s, 3.8 ps, 2.3%; branch 3 at q = (0, 1/7, 1/11), ×4, 51 cm⁻¹, 6.9 km/s, 2.6 ps, 1.9%; branch 3 at q = (1/5, 1/7, 1/11), ×4, 57 cm⁻¹, 6.4 km/s, 2.9 ps, 1.6%; branch 3 at q = (1/5, 0, 0), ×2, 19 cm⁻¹, 3.0 km/s, 14 ps, 1.1%; branch 3 at q = (2/5, 1/7, −1/11), ×4, 59 cm⁻¹, 5.7 km/s, 2.8 ps, 1.1%; branch 3 at q = (1/5, 0, 1/11), ×2, 56 cm⁻¹, 6.6 km/s, 3.0 ps, 0.9%. The modes nearest Γ also stand for the longer waves that the mesh misses, so their shares, and those of the lowest frequencies, depend on the mesh. The four-phonon rates are sampled at random, so the lifetime and share of a mode that is scattered mostly that way can be far off.", "It would be 99% higher without four-phonon scattering, the same with one isotope of each element, and 6% lower by relaxation times, which treat every collision as resisting the flow. The rise without four-phonon scattering is more than those collisions' share suggests, partly since it rests on modes with little other scattering, which are sampled coarsely. Tunnelling between modes gives 20% of it, or 0.46 W/(m K), which is left out of the shares of the heat above. Our own correction for the longest sound waves, which phono3py's mesh samples poorly, gives 6% of the conductivity. In grains of 100 nm, whose walls scatter every phonon, it is 2.13 W/(m K), or 93% as much. That includes 0.46 W/(m K) of tunnelling, which was calculated again with the walls' scattering added to the modes' widths. Of the heat in those grains, tunnelling aside, half is carried below 102 cm⁻¹ and nine tenths below 557, and the lowest three branches carry 47%. Tunnelling isn't calculated again for the mean values without four-phonon scattering and with one isotope of each element, but is held at 0.46 W/(m K).", "By the fitted force constants, the lowest optical mode at Γ is 73 cm⁻¹, moving the atoms mostly along b, with 75% of its kinetic energy on O (46% on O2 and 21% on O3) and 25% on S; and the lowest mode of the waves that double the cell, at q = (1/2, 1/2, 0), is 22 cm⁻¹, with 50% of its kinetic energy on O (25% on O3 and 13% on O1), 26% on S and 24% on Co. Under 40 cm⁻¹ the fit can be off by tens of cm⁻¹, and can hide a weak instability. A mode can be low because its atoms are heavy, so these shares needn't show which atom is held most loosely.", "At 600 K its phonons are strongly damped. Heat then also shifts their frequencies, which is left out, and can change the value by a third or more. The widths and the four-phonon share may be too high, and the conductivity too low, since the crystal has stiff bonds, with phonons up to 1332 cm⁻¹, and where such bonds swing, as in a molecular ion, this method can overstate four-phonon scattering.", "In its harmonic spectrum, by frozen waves, a mode at Γ or on the zone's boundary is too soft, beside the calculation's noise, to be sure of its frequency or that it's real.", "The remaining notes are on the crystal's structure and ground state.", "The crystal's relaxation moved far from the starting structure."]}, "run_times": {"this_property": ["Drawing of randomly displaced supercells: 2 s on 4 vCPUs (AMD EPYC).", "r²SCAN+U+rVV10 single point, 68 runs (spin-polarised): from 25 s (66 atoms, 2×2×2 k-mesh) to 96 s (110 atoms, 12 k-points) on 16 vCPUs, summing to 53 min.", "PBEsol+U single point, 4 runs (22 atoms, spin-polarised): from 12 s (32 k-points) to 20 s (24 k-points, light settings) on 4 vCPUs (AMD EPYC), summing to 60 s.", "PBEsol+U search for the lowest filling of the orbitals, 2 runs (22 atoms, spin-polarised, light settings): 6 s (9 k-points) and 50 s (16 k-points) on 4 vCPUs (AMD EPYC).", "PBEsol+U relaxation, 3 runs (22 atoms, spin-polarised): from 9 s (30 k-points, 2 steps) to 34 s (32 k-points, 20 steps) on 16 vCPUs (AMD EPYC), summing to 58 s.", "PBEsol+U single point with band energies, 3 runs (22 atoms, 120 k-points, spin-polarised): from 12 s (bands at 15 k-points) to 26 s (bands at 87 k-points) on 16 vCPUs (AMD EPYC), summing to 53 s.", "PBEsol+U DFPT permittivity and Born charges with their ground state (22 atoms, 72 k-points, further k-points of its own for the field's response, spin-polarised): 42 s on 16 vCPUs (AMD EPYC).", "phono3py and FourPhonon, phonon Boltzmann transport with three-phonon scattering and randomly sampled four-phonon processes, after a fit of force constants to given forces (11 atoms, 770 three-phonon q-points): 3.6 min on 16 vCPUs (Intel Xeon).", "Together these used 16 vCPU-hours."]}}